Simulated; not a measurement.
{"formula": "Ba3SrSn4O12", "space_group": "Pmmm", "property": "dielectric response", "method": {"name": "r²SCAN perturbation theory, at 0 K", "program": "dft", "known_error": "In our tests against measurements, in r²SCAN, electronic permittivities of main-group and closed-shell compounds were typically 4% too high (65 crystals), and static ones from 20 to 40 were 16% off (20, mostly measured at room temperature)."}, "notes": ["The indices and the reflectance, at normal incidence, hold well below the gap and above the vibrations, and the polarisability is by Clausius and Mossotti's relation.", "Tensors have x along a and y in the plane of a and b, and a Born tensor is that of the atom at its site's listed position, with a row for each direction of the field. An element's sites are numbered in the structure's order.", "The listed frequencies are harmonic, at Γ and transverse, with each degenerate set given once. Stability away from Γ wasn't calculated.", "The values leave out spin–orbit coupling.", "The remaining notes are on the crystal's structure and ground state.", "The gap of an oxide of Zn, Cd, In or tetravalent Sn in r²SCAN is often half the real one."], "caution": "Some of these results are doubtful; see the notes after them.", "values": {"static_permittivity": 22.9, "electronic_permittivity": 4.22, "ionic_permittivity": 18.6, "refractive_index": 2.05, "principal_refractive_indices": [2.054, 2.055, 2.055], "birefringence": 0.0, "reflectance_below_the_gap": 0.119, "electronic_polarisability_Å3_per_formula_unit": 34.4, "static_permittivity_tensor": [[23.2, 0, 0], [0, 24.1, 0], [0, 0, 21.2]], "electronic_permittivity_tensor": [[4.22, 0, 0], [0, 4.22, 0], [0, 0, 4.22]], "born_charges_e": [{"site": "Ba1", "mean": 2.72, "tensor": [[2.77, 0, 0], [0, 2.76, 0], [0, 0, 2.64]]}, {"site": "Ba2", "mean": 2.72, "tensor": [[2.72, 0, 0], [0, 2.72, 0], [0, 0, 2.73]]}, {"site": "Sr", "mean": 2.6, "tensor": [[2.56, 0, 0], [0, 2.57, 0], [0, 0, 2.68]]}, {"site": "Sn1", "mean": 4.4, "tensor": [[4.43, 0, 0], [0, 4.42, 0], [0, 0, 4.34]]}, {"site": "Sn2", "mean": 4.4, "tensor": [[4.37, 0, 0], [0, 4.27, 0], [0, 0, 4.57]]}, {"site": "Sn3", "mean": 4.4, "tensor": [[4.4, 0, 0], [0, 4.46, 0], [0, 0, 4.33]]}, {"site": "O1", "mean": -2.38, "tensor": [[-3.32, 0, 0], [0, -1.93, 0], [0, 0, -1.88]]}, {"site": "O2", "mean": -2.35, "tensor": [[-3.31, 0, 0], [0, -1.69, 0], [0, 0, -2.06]]}, {"site": "O3", "mean": -2.36, "tensor": [[-3.32, 0, 0], [0, -1.96, 0], [0, 0, -1.8]]}, {"site": "O4", "mean": -2.35, "tensor": [[-1.84, 0, 0], [0, -2.59, -0.74], [0, -0.76, -2.61]]}, {"site": "O5", "mean": -2.38, "tensor": [[-1.93, 0, 0], [0, -2.62, 0.69], [0, 0.68, -2.59]]}], "infrared_active_frequencies_cm-1": [69, 71, 91, 95, 98, 115, 120, 122, 127, 138, 155, 160, 186, 187, 212, 221, 226, 227, 244, 247, 247, 258, 281, 285, 324, 324, 404, 578, 634, 636, 641, 645, 645, 745], "permittivity_that_each_adds": [1.8, 1.47, 0.06, 0.37, 0.77, 0.69, 1.51, 1.75, 1.43, 0.28, 0.14, 0.0, 0.0, 0.0, 0.01, 0.01, 0.09, 0.05, 2.05, 2.31, 2.43, 0.41, 0.0, 0.04, 0.0, 0.0, 0.0, 0.04, 0.32, 0.2, 0.1, 0.28, 0.02, 0.01], "other_optical_frequencies_cm-1": [31, 85, 85, 120, 136, 160, 179, 203, 215, 239, 245, 247, 268, 271, 271, 281, 393, 403, 491, 584, 641, 729, 764], "highest_polar_longitudinal_frequency_cm-1": 755}, "structure": {"cell": {"a": 4.112, "b": 5.82, "c": 11.631}, "sites": [["Ba", "1a", 0, 0, 0], ["Ba", "2r", 0, 0.5, 0.2518], ["Sr", "1c", 0, 0, 0.5], ["Sn", "1f", 0.5, 0.5, 0], ["Sn", "1h", 0.5, 0.5, 0.5], ["Sn", "2s", 0.5, 0, 0.2521], ["O", "1e", 0, 0.5, 0], ["O", "1g", 0, 0.5, 0.5], ["O", "2q", 0, 0, 0.2552], ["O", "4v", 0.5, 0.2458, 0.378], ["O", "4v", 0.5, 0.2498, 0.1258]], "relaxed_in": "r²SCAN", "starting_structure": "a calculated one from the Materials Project"}, "ground_state": {"method": "r²SCAN", "program": "dft", "energy_above_hull_meV_per_atom": 10, "magnetic_order": "none"}, "notes_on_the_results": {"notes": ["The k-mesh may be coarse for the vibrations. It wasn't refined further, since a small error in their forces would change the static permittivity by under 4%.", "Of the 18.6 that the ions add to the mean permittivity, 2.43 comes from the vibration at 247 cm⁻¹ (kinetic energy 72% O and 27% Sn), 2.31 from that at 247 cm⁻¹ (71% O and 27% Sn) and 2.05 from that at 244 cm⁻¹ (70% O and 28% Sn). The lowest vibration that adds 0.1 or more is at 69 cm⁻¹ (81% Sr), and adds 1.80. The polar vibrations' mean frequency, weighted by what each adds and taken over inverse squares, is 120 cm⁻¹.", "The lowest optical vibration's kinetic energy is 96% O, and the highest one's 98% O.", "The structure's symmetry forbids piezoelectricity."]}, "run_times": {"this_property": ["r²SCAN DFPT Γ-point phonons, permittivity and Born charges with their ground state (20 atoms, 60 k-points, further k-points of its own for the field's response): 2.2 min on 16 vCPUs (Intel Xeon)."]}}